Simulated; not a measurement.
{"formula": "MgNiRh2N", "space_group": "P4/mmm", "property": "relaxed structure and formation energy", "method": {"name": "r²SCAN", "program": "dft", "known_error": "On compounds other than oxides and halides in our tests, it missed measured formation enthalpies by 0.06 eV per atom and volumes by 1.6% on average. Its competing phases and elements may have used any of our builds. Put on one zero, their energies agreed within 0.13 meV per atom in nine of ten, but about one magnetic run in fifty ended in another state."}, "notes": ["A learned potential took the relaxation's first steps, and DFT finished it. No distortion of lower symmetry was looked for, except any that an order of spins or orbitals brings, so the crystal may be unstable against one.", "The hull is built from a list of measured and predicted phases of these elements, in the same method. Most of those were relaxed by a learned potential and then loosely by DFT, which in a few left the potential's cell as it was.", "In our tests the cohesive energies of 22 transition metals missed by 0.4 eV per atom on average, and a compound carries its elements' errors in proportion.", "The states at the Fermi level are averaged over about 0.1 eV.", "Our list of phases has no other structure of this formula, so none was compared."], "caution": "Some of these results are doubtful; see the notes after them.", "structure": {"cell": {"a": 4.077, "c": 3.711}, "sites": [["Mg", "1a", 0, 0, 0], ["Ni", "1c", 0.5, 0.5, 0], ["Rh", "2e", 0, 0.5, 0.5], ["N", "1d", 0.5, 0.5, 0.5]], "relaxed_in": "r²SCAN", "before_relaxation": {"source": "a calculated one from the Alexandria database", "space_group": "P4/mmm", "cell": {"a": 4.119, "c": 3.747}, "sites": [["Mg", "1a", 0, 0, 0], ["Ni", "1c", 0.5, 0.5, 0], ["Rh", "2e", 0, 0.5, 0.5], ["N", "1d", 0.5, 0.5, 0.5]]}}, "values": {"formation_energy_eV_per_atom": -0.21, "energy_above_hull_meV_per_atom": 99, "cohesive_energy_eV_per_atom": 4.62, "band_gap_eV": 0.0, "states_at_fermi_level_per_eV_per_atom": 0.61, "unenhanced_sommerfeld_coefficient_mJ_per_K2_per_mol_of_atoms": 1.43, "density_g_per_cm3": 8.15, "volume_Å3_per_atom": 12.34, "magnetic_order": "ferromagnetic", "kind_of_order_is_decided_in_this_method": false, "net_moment_μB_per_formula_unit": 0.3, "dimensions_of_bonding": 3, "is_polar": false, "nearest_neighbours_Å": {"Ni–N": 1.86, "Rh–N": 2.04, "Mg–Rh": 2.76}, "neighbours": {"Mg": "8 Rh at 2.76 Å and 4 Ni at 2.88 Å [cuboctahedron]", "Ni": "2 N at 1.86 Å (180° apart), 8 Rh at 2.76 Å and 4 Mg at 2.88 Å", "Rh": "2 N at 2.04 Å (180° apart), 4 Mg at 2.76 Å, 4 Ni at 2.76 Å and 4 Rh at 2.88 Å", "N": "2 Ni at 1.86 Å and 4 Rh at 2.04 Å [NNi₂Rh₄ octahedron]"}, "shortest_distances_of_other_pairs_Å": {"Mg–Mg": 3.71, "Ni–Ni": 3.71}, "lowest_mixture_of_other_formulas": [{"formula": "Rh", "share_of_atoms": 0.35}, {"formula": "Mg3N2", "space_group": "Ia-3", "share_of_atoms": 0.333, "formation_energy_eV_per_atom": -0.922, "structure_is_from": "the Materials Project"}, {"formula": "Ni4Rh", "space_group": "I4/m", "share_of_atoms": 0.25, "formation_energy_eV_per_atom": -0.002, "structure_is_from": "Alexandria"}, {"formula": "N2", "space_group": "Pa-3", "share_of_atoms": 0.067, "formation_energy_eV_per_atom": -0.016, "structure_is_from": "the Materials Project"}], "energy_above_that_mixture_meV_per_atom": 99}, "notes_on_the_results": {"notes": ["The formation energy is relative to hcp Mg, ferromagnetic fcc Ni, fcc Rh and N₂ molecules.", "The magnetic order is undecided, since the lowest states are too close to rank with confidence. DFT often gives a metal weak moments that the real one lacks, so this one's may not be real."]}, "run_times": {"relaxation_and_ground_state": ["The learned potential PET-OMat, first guess at the structure, which DFT may not use (5 atoms): 9 s on 4 vCPUs (AMD EPYC).", "r²SCAN single point, 11 runs: from 4 s (5 atoms, 588 k-points, light settings) to 16 s (10 atoms, 294 k-points, spin-polarised, light settings) on 4 vCPUs, summing to 93 s.", "r²SCAN single point (10 atoms, 288 k-points, spin-polarised, light settings): 8 s on 16 vCPUs (Intel Xeon).", "r²SCAN relaxation, 2 runs (5 atoms): 11 s (588 k-points, 6 steps) and 13 s (1,296 k-points, 4 steps) on 4 vCPUs.", "r²SCAN relaxation (5 atoms, 1,296 k-points, spin-polarised, 4 steps): 12 s on 16 vCPUs (AMD EPYC).", "r²SCAN single point with band energies (5 atoms, 1,296 k-points, bands at 295 k-points, spin-polarised): 8 s on 16 vCPUs (AMD EPYC).", "Together these used 16 vCPU-minutes."]}}